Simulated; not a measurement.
{"formula": "RbH", "space_group": "Fm-3m", "property": "point defect", "of": {"defect": "Cd on Rb's site"}, "method": {"name": "HSE06 supercell at one k-point, with the atoms held where r²SCAN+rVV10 left them after a search in PBEsol, and corrected for its size", "program": "VASP 6.6.1, with our DFT code for the band gap and the permittivities, and pydefect 0.10.1 for the correction"}, "notes": ["Charges from +1 to −1 were calculated, in a supercell of 54 atoms whose images lie 12.6 Å apart. There, at one mean-value k-point, away from Γ, VASP relaxed eleven defect structures with PBEsol, and then, with r²SCAN+rVV10, the best at each charge that the defect held. A relaxation stops, often at its first step in the second functional, once it is predicted to gain under 4 meV more in the first or 8 meV in the second, and that gain is counted. One that runs out of steps may have up to 50 meV left. The size correction (after Kumagai and Oba) uses a static permittivity of 7.2.", "Only the nearest neighbours are listed, so longer bonds may be left out.", "The remaining notes are on the crystal's structure and ground state.", "The gap in r²SCAN+rVV10 is typically 20 to 30% too narrow, by our tests."], "caution": "Some of these results are doubtful; see the notes after them.", "structure": {"cell": {"a": 5.948}, "sites": [["Rb", "4a", 0, 0, 0], ["H", "4b", 0.5, 0.5, 0.5]], "relaxed_in": "r²SCAN+rVV10", "starting_structure": "a measured one, of the deuterated compound, from the Crystallography Open Database"}, "values": {"host_band_gap_eV": 3.9, "stable_charges": [1, -1], "transition_levels": [{"charges": "+1/-1", "above_valence_band_eV": 2.85, "below_conduction_band_eV": 1.05}]}, "ground_state": {"method": "r²SCAN+rVV10", "program": "our DFT code", "energy_above_hull_meV_per_atom": 0, "magnetic_order": "none"}, "notes_on_the_results": {"notes": ["VASP then ran HSE06 on three of the defect's structures and on the perfect cell, with the atoms held. Those are the states that were stable in r²SCAN or might become so, and the hybrid hasn't tested any other charge. The valence-band top is the perfect cell's highest level, moved by r²SCAN's step from its k-point to the true top, and the gap of 3.9 eV is HSE06's by our DFT code.", "As the Fermi level rises through the gap, the defect's charge goes from +1 to −1. (+1/−1) lies 2.85 eV above the valence-band top and 1.05 eV below the conduction-band bottom. It takes more than one electron at once (negative U), and there the charge 0 lies 0.30 eV higher.", "Counting from the valence-band top, the study from r²SCAN+rVV10's energies, in the same gap, has (+1/−1) at 2.77 eV.", "At a charge of +1, it has 4 H at 1.85 to 1.92 Å, where Rb had 6 H at 2.97 Å (of which 2 H are now 3.95 Å away), and lies 0.8 Å off the site, and 2 H atoms have moved 1.3 Å towards the defect's site. At a charge of −1, it has 6 H at 3.13 to 3.26 Å, where Rb had 6 H at 2.97 Å.", "HSE06 often makes so wide a gap too narrow, by a few tenths of an eV or, in the widest, by over 2 eV, so levels may lie further from one edge or both than is given, and one just inside the true gap may be missed.", "The remaining notes are on the crystal's structure and ground state.", "Learned potentials relaxed some other structures of this formula and put them higher, and DFT didn't calculate them, so one may still be lower."], "on_the_method": {"known_error": "Twenty donors' levels were 0.13 eV from measured ones on average, but the eight deeper than 0.1 eV were 0.3 off and the worst 1.2."}}, "run_times": {"this_property": ["Our DFT code, r²SCAN single point, 2 runs (2 atoms): 3 s (6×6×6 k-mesh) and 4 s (9×9×9 k-mesh) on 4 vCPUs (AMD EPYC).", "Our DFT code, r²SCAN single point with band energies, 2 runs (2 atoms, 6×6×6 k-mesh): 4 s (bands at 47 k-points) and 4 s (bands at 3 k-points) on 4 vCPUs.", "Our DFT code, HSE06 single point with band energies (2 atoms, 5×5×5 k-mesh, bands at 1 k-point): 5 s on 16 vCPUs (AMD EPYC).", "Our DFT code, r²SCAN single point with band energies (2 atoms, 7×7×7 k-mesh, bands at 4 k-points): 4 s on 4 vCPUs (AMD EPYC).", "Our DFT code, r²SCAN DFPT Γ-point phonons, permittivity and Born charges with their ground state (2 atoms, 6×6×6 k-mesh, further k-points of its own for the field's response): 8 s on 4 vCPUs (AMD EPYC).", "pydefect, finite-size charge corrections, 12 runs: 2 to 3 s each on 4 vCPUs, summing to 28 s.", "Its runs, timed or not, include those on the perfect crystal, and the semilocal search for the defect's structures."]}}